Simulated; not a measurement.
{"formula": "Sb", "space_group": "R-3m", "property": "dilute substitutional solute", "of": {"solute": "Ti"}, "method": {"name": "r²SCAN+rVV10 supercell, relaxed in a fixed cell and corrected for its strain", "program": "dft", "known_error": "In pure non-magnetic metals, plain r²SCAN missed 22 measured heats of solution by 0.13 eV on average and up to 0.5, 32 changes of volume by 0.6 Å³ and up to 3.8, with transition metals' the worst, and 18 bindings with a vacancy by 0.07 eV and up to 0.2, and all three heats at saturation were 0.3 to 0.7 eV too high."}, "notes": ["One atom of Ti took the place of one of Sb in a supercell of 50 atoms that repeats every 11.3 Å, and the atoms were relaxed in the fixed cell.", "No site between the atoms was calculated. Each relaxation kept its starting symmetry, so a lower form with less would have been missed. Zero-point motion and the entropy of vibrations are left out.", "The values leave out spin–orbit coupling."], "structure": {"cell": {"a": 4.327, "c": 11.343}, "sites": [["Sb", "6c", 0, 0, 0.2332]], "relaxed_in": "r²SCAN+rVV10", "starting_structure": "a measured one from the Crystallography Open Database"}, "values": {"replaces": "Sb", "heat_of_solution_from_its_element_eV": 0.68, "heat_of_solution_at_saturation_eV": 2.03, "change_of_volume_Å3_per_solute_atom": -16.3, "solute_moment_μB": 1.2}, "ground_state": {"method": "r²SCAN+rVV10", "program": "dft", "energy_above_hull_meV_per_atom": 0, "magnetic_order": "none"}, "notes_on_the_results": {"notes": ["Its heat of solution is 0.68 eV, counted from ω-Ti (space group P6/mmm, lower in r²SCAN+rVV10 than its usual form). At saturation the heat is 2.03 eV, with a chemical potential, counted from the element at 0 K, of −1.35 eV for Ti, in equilibrium with solid TiSb₂ from the Materials Project. The higher that is, the less dissolves.", "Relaxing moves the nearest atoms: 6 Sb by 0.04 to 0.30 Å inwards. By the cell's stress and the host's bulk modulus, each atom of Ti would shrink the crystal by 16.3 Å³, or 53% of a mean atom's volume. For the fixed cell's strain, 0.02 eV has been taken off its energy there. The Ti has a moment of 1.25 μB. A real solute's may fluctuate or be screened, which this calculation can't show, and its size and heat depend on it."]}, "run_times": {"this_property": ["Choice of a supercell: 4 s on 16 vCPUs (Intel Xeon).", "r²SCAN+rVV10 single point, 3 runs (2 atoms, 3,125 k-points): 6 to 8 s each on 4 vCPUs (Intel Xeon), summing to 21 s.", "r²SCAN+rVV10 single point, 2 runs (50 atoms, spin-polarised): 84 s (3×3×3 k-mesh) and 3.8 min (5×5×5 k-mesh) on 16 vCPUs (AMD EPYC).", "r²SCAN+rVV10 relaxation in a fixed cell, 3 runs (50 atoms, 3×3×3 k-mesh): from 97 s (5 steps) to 2.2 min (spin-polarised, 6 steps) on 16 vCPUs (AMD EPYC), summing to 5.5 min.", "Together these used 2.9 vCPU-hours.", "Its runs, timed or not, include those on the perfect crystal, but not any shared ones behind its elements' energies and its competing phases."]}}